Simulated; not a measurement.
{"formula": "VMoO5", "space_group": "P4/n", "property": "relaxed structure and ground state", "method": {"name": "r²SCAN", "program": "ABINIT 10.8.3", "in_general": "The crystal is relaxed with density functional theory in ABINIT, a plane-wave PAW code, using r²SCAN, a meta-GGA functional, with spin. DFT starts from a learned potential's guess (PET-MAD or PET-OMat) where that lies near the starting structure, and from the starting structure too where the guess goes far. A few collinear magnetic orders are tried wherever a moment survives, and the relaxation keeps the starting symmetry unless such an order lowers it. All this is at 0 K, for perfectly ordered crystals, without zero-point energy, spin–orbit coupling, a Hubbard U or long-range dispersion forces. ABINIT's PAW files are the JTH set, which was made with PBE.", "caveats": ["With this program's PAW files, the formation energies of some oxides, nitrides and fluorides lay 0.04 to 0.07 eV per atom from another program's in tests."]}, "values": {"volume_Å3_per_atom": 13.63, "density_g_per_cm3": 3.95, "formation_energy_eV_per_atom": -2.296, "band_gap_eV": 1.19, "least_direct_gap_eV": 1.19, "magnetic_order": "antiferromagnetic", "net_spin_moment_μB_per_formula_unit": 0.0, "largest_atomic_spin_moment_μB": 0.62}, "structure": {"origin_choice": 2, "cell": {"a": 6.649, "c": 4.317}, "sites": [["V", "2c", 0.25, 0.25, 0.3389], ["Mo", "2a", 0.25, 0.75, 0], ["O", "2c", 0.25, 0.25, 0.7119], ["O", "8g", 0.0347, 0.7293, 0.7632]], "relaxed_in": "r²SCAN", "starting_structure": "a measured one from the Crystallography Open Database", "before_relaxation": {"space_group": "P4/n", "origin_choice": 2, "cell": {"a": 6.608, "c": 4.265}, "sites": [["V", "2c", 0.25, 0.25, 0.3395], ["Mo", "2a", 0.25, 0.75, 0], ["O", "2c", 0.25, 0.25, 0.7327], ["O", "8g", 0.0377, 0.7034, 0.7597]]}}, "measured": ["Measured at an unlisted temperature: a = 6.608 Å and c = 4.265 Å (Acta Chemica Scandinavica 20, 722, 1966; COD 1535988). The relaxed volume is 2.5% larger. In the measured cell, the relaxed fractional coordinates put every atom within 0.18 Å of its measured place."], "notes_on_the_results": {"notes": ["Relaxed VMoO₅: space group P4/n, 14 atoms in the primitive cell, 13.63 Å³ per atom, 3.95 g/cm³", "Neighbours: V has 5 O (1 at 1.61 and 4 at 1.95 Å) [VO₅ square pyramid]. Mo has 4 O at 1.76 Å [MoO₄ tetrahedron]. O1 has 1 V at 1.61 Å. O2 has 1 Mo at 1.76 Å and 1 V at 1.95 Å (Mo–O–V 156°). The shortest V–Mo distance is 3.63 Å.", "The strongest bonds, judged by their lengths, form layers, and the shortest contact between those is V–O at 2.71 Å.", "DFT ends in this structure both from the starting structure and from a learned potential's guess.", "Formation energy: −2.296 eV per atom, from bcc V (space group Im-3m), bcc Mo (space group Im-3m) and O₂ molecules.", "Magnetism: antiferromagnetic, with no net moment. Spins are parallel out to 4.32 Å, and opposed in all of the V–V pairs at 4.90 Å and in all at 5.54 Å. The spins form alternating (100) layers, 3.3 Å apart. The moments within atomic spheres, whose radii are about 0.4 of each atom's shortest bond and so grow with it, are V ±0.62, O1 ±0.10 μB.", "This is the lowest state found from nine collinear starts. On the structure relaxed from parallel spins, rougher runs with fewer k-points give the states these energies in meV per V, by the share of V–V pairs that are opposed: this order (none at 4.28 Å, all at 4.88 Å and none at 6.62 Å), −27; all at 4.28 Å, none at 4.88 Å and none at 6.62 Å, −18.9; all at 4.28 Å, half at 4.88 Å and half at 6.62 Å, −15.6; none at 4.28 Å, half at 4.88 Å and half at 6.62 Å, −14.2; parallel, 0. With each relaxed and with the full k-points, this state lies 31 meV per V below parallel spins. The list leaves out further states, from −13.0 up.", "Band gap (r²SCAN): 1.19 eV, direct, at M. The valence bands are as high at A, to within 0.01 eV."]}, "run_times": {"this_calculation": ["ABINIT, r²SCAN single point, 16 runs: from 1.9 min (14 atoms, 48 k-points, light settings) to 27 min (28 atoms, 32 k-points, spin-polarised, light settings) on 16 vCPUs, summing to 2.3 h.", "The learned potential PET-OMat, finite-difference Hessian to precondition DFT's relaxation, 8 runs (14 atoms): 9 to 13 s each on 4 vCPUs (AMD EPYC), summing to 86 s.", "ABINIT, r²SCAN relaxation, 8 runs (14 atoms): from 12 min (24 k-points, spin-polarised, 3 steps) to 53 min (24 k-points, spin-polarised, 11 steps) on 16 vCPUs, summing to 3.2 h.", "ABINIT, r²SCAN single point with band energies (14 atoms, 128 k-points, bands at 91 k-points, spin-polarised): 9.4 min on 16 vCPUs (Intel Xeon).", "Together these used 91 vCPU-hours."]}}